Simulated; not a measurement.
{"material": "ZrO2 with Y on 6.25% of the cation sites and W on 3.12% of the cation sites, stress-free", "series": ["Fluorite oxides with 2 Y on cation sites and 1 W on cation sites, in a cell of 32 formula units, stress-free: the host changes", "ZrO2 with 2 X on cation sites and 1 W on cation sites, in a cell of 32 formula units, stress-free: the element X changes", "ZrO2 with 2n Y on cation sites and n W on cation sites, in a cell of 32 formula units, stress-free: the number n changes"], "method": "Plane-wave PAW DFT in our DFT code, with static nuclei, in a neutral periodic cell of 32 formula units, Zr29Y2WO64. Structures were searched with the learned potential PET-MAD, which also proposed the steps, and relaxed on r²SCAN+rVV10's forces at the k-point (¼, ¼, ¼). Values in r²SCAN, PBEsol and LDA are each relaxed again in that functional, on its own lattice, and HSE06's are single points on the r²SCAN+rVV10 structures. Energies, gaps and charges are taken on four k-points that include Γ, after a search for lower electronic states, which also tries spin in the main method, and in the others if the gap is narrow. A gap is between the last filled and the first empty level there, a defect's included. The smooth cutoff is centred at 570 eV, or 510 eV in HSE06. The cell's edges are free and its angles held. The polar phase's long axis is a, its polar and spacer layers alternate along b, and its polar axis is c. Space groups are those of the pure oxides. The starting state was tested for a plateau by relaxing its atoms further, towards 0.001 eV/Å, and then its cell if they moved, and any fall of over 0.5 meV per formula unit was kept. The reversed states and any minimum on a route weren't tested so. The cations are in one fixed quasi-random arrangement. Coordinations are Hoppe's effective ones, with their weighted bond lengths. The dopants' and vacancies' sites aren't searched again in the reversed state, so it can differ in energy. Uniform reversal is a climbing elastic band on which the rows of anions along c are held in step, as is the ions' net shift along a and b. The atoms are otherwise free. A barrier is its top over the starting state. That top wasn't tested for a second unstable direction, so a lower way may lie beside it. The polarisation is half the charge that a reversal moves along c, by Berry phases. Those phases, and the images' and the reversed state's energies, are at (¼, ¼, ¼). The steepest slope is the field along c at which the band's own path would run downhill throughout. Nothing is relaxed in a field, so it only estimates the intrinsic coercive field. Real films switch by nuclei and moving walls, at lower fields. The free path holds no atoms, and its barrier depends on the cell's size. It was searched with PET-MAD, on which its way between the saddles rests. The other methods have only the saddle that is highest in the main one.", "known_errors": ["The checks against measurements give mean differences, for r²SCAN+rVV10 unless another method is named. Our marks were set beforehand. A value's is in brackets, and changes between compositions or stresses have to be within 50% of their size, with 80% going the right way.", "The polarisation by the tetragonal route, against spontaneous ones inferred from Y-doped HfO2 films: 12% off on 3 values (mark 20%). This met our marks.", "That polarisation, against √3 times the remanent one of (111) HfO2 films with Ce, Y or Zr: 2.1 times as large on 5 values (mark 20%); the changes are 46% off; 2 of 2 go the right way. This missed our marks. A remanent value counts only the part of a film that is polar and switches.", "The steepest slope of a uniform reversal's energy against its polarisation, on the route where it's least, against the coercive fields along c of (111) HfO2 films with Ce, Y or Zr: 7.7 times as large on 5 values (mark 50%). This missed our marks. Films switch by nuclei and moving walls.", "Barriers have no measured values. Other dopants weren't checked, nor the effects of vacancies or strain.", "VASP's r²SCAN+rVV10 differs by 4% on 22 barriers (of 74 meV per formula unit on average).", "In undoped crystals, on 24 barriers (of 106 meV per formula unit on average), the differences from the RPA are 5% for r²SCAN+rVV10, 7% for r²SCAN, 5% for PBEsol, 9% for LDA and 12% for HSE06.", "The free path is searched twice, the second time harder, and the lower sound one is kept. ", "Our DFT code warns that the Berry phases' mesh is coarse, but 2×2×4 k-points changed 15 polarisations by 0.3% at most.", "Another quasi-random arrangement of the dopants changed 48 uniform barriers by 11% on average, and 37 meV per formula unit at most."], "starting_state": {"r²SCAN+rVV10": {"a_b_c_A": [5.28, 5.073, 5.095], "volume_per_cation_site_A3": 34.12, "by_element": {"Y": {"coordination": 6.7, "bond_A": 2.263, "bader_charge_e": 2.25}, "Zr": {"coordination": 6.7, "bond_A": 2.146, "bader_charge_e": 2.69}, "W": {"coordination": 6.1, "bond_A": 1.964, "bader_charge_e": 3.13}, "O": {"coordination": 3.3, "bond_A": 2.139, "bader_charge_e": -1.34}}, "mean_anion_shifts_from_fluorite_A": {"tetragonal_along_a": 0.357, "polar_along_c": 0.284, "antipolar_along_c": 0.277}}, "gap_eV": {"r²SCAN+rVV10": 2.96, "HSE06": 4.01}}, "uniform_reversal": {"by the tetragonal structure": {"motion": "The threefold oxygens go back through their fluorite sites, and the same layers end polar.", "barrier_meV_per_formula_unit": {"r²SCAN+rVV10": 31.5, "r²SCAN": 29.3, "HSE06": 27.9}, "polarisation_uC_per_cm2": {"r²SCAN+rVV10": 52.5, "r²SCAN": 50.0, "PBEsol": 53.2, "LDA": 55.4}, "steepest_slope_as_a_field_there_and_back_MV_per_cm": {"r²SCAN+rVV10": [8.6, 8.5], "r²SCAN": [7.9, 7.4], "LDA": [13.3, 11.2]}, "reversed_state's_energy_meV_per_formula_unit": {"r²SCAN+rVV10": -5.7, "r²SCAN": -5.7, "PBEsol": -5.2, "LDA": -5.3}, "no_field": "In PBEsol the band takes another way, or is too irregular for one.", "r²SCAN+rVV10": {"tetragonal_minimum": "yes", "anions'_mean_travel_against_the_cations_A": 0.568, "effective_charge_of_an_anion_over_that_travel_e": -1.97, "images": {"charge_switched_uC_per_cm2": [0.0, 7.9, 16.4, 26.8, 33.4, 42.7, 52.0, 63.9, 76.2, 82.4, 89.3, 97.1, 105.0], "energy_meV_per_formula_unit": [0.0, 6.8, 21.9, 31.5, 28.0, 16.0, 7.7, 18.3, 27.0, 24.4, 14.6, 1.0, -5.7], "largest_force_left_eV_per_A": 0.04}}, "top": {"r²SCAN+rVV10": {"a_b_c_A": [5.268, 5.105, 5.108], "volume_per_cation_site_A3": 34.34, "by_element": {"Y": {"coordination": 7.0, "bond_A": 2.282, "bader_charge_e": 2.26}, "Zr": {"coordination": 6.3, "bond_A": 2.136, "bader_charge_e": 2.69}, "W": {"coordination": 4.7, "bond_A": 1.865, "bader_charge_e": 3.12}, "O": {"coordination": 3.1, "bond_A": 2.125, "bader_charge_e": -1.34}}, "mean_anion_shifts_from_fluorite_A": {"tetragonal_along_a": 0.311, "polar_along_c": 0.132, "antipolar_along_c": 0.108}}, "gap_eV": {"r²SCAN+rVV10": 3.24, "HSE06": 4.29}}}, "with the layers changing roles": {"motion": "The spacer layers turn polar as the polar ones turn into spacers. Halfway is the Pbcn structure, or the tetragonal one where the antipolar shift vanishes.", "barrier_meV_per_formula_unit": {"r²SCAN+rVV10": 32.2, "r²SCAN": 30.4, "HSE06": 29.6}, "polarisation_uC_per_cm2": {"r²SCAN+rVV10": 52.8, "r²SCAN": 50.5, "PBEsol": 53.4, "LDA": 55.7}, "steepest_slope_as_a_field_there_and_back_MV_per_cm": {"r²SCAN+rVV10": [8.2, 8.5], "r²SCAN": [7.1, 7.8], "PBEsol": [8.5, 8.3], "LDA": [9.3, 8.9]}, "reversed_state's_energy_meV_per_formula_unit": {"r²SCAN+rVV10": 0.5, "r²SCAN": 0.7, "PBEsol": 0.4, "LDA": 0.2}, "antipolar_shift_near_halfway_A": {"r²SCAN+rVV10": 0.01, "r²SCAN": 0.01, "PBEsol": 0.01, "LDA": 0.01}, "r²SCAN+rVV10": {"anions'_mean_travel_against_the_cations_A": 0.57, "effective_charge_of_an_anion_over_that_travel_e": -1.97, "images": {"charge_switched_uC_per_cm2": [0.0, -1.0, 1.1, 6.4, 11.7, 18.5, 28.1, 38.4, 51.3, 67.5, 79.2, 95.1, 105.6], "energy_meV_per_formula_unit": [0.0, 0.6, 0.6, 4.5, 13.0, 24.4, 31.0, 25.8, 17.3, 25.4, 32.2, 12.6, 0.5], "largest_force_left_eV_per_A": 0.07}}, "top": {"r²SCAN+rVV10": {"a_b_c_A": [5.262, 5.102, 5.104], "volume_per_cation_site_A3": 34.25, "by_element": {"Y": {"coordination": 7.0, "bond_A": 2.281, "bader_charge_e": 2.26}, "Zr": {"coordination": 6.3, "bond_A": 2.136, "bader_charge_e": 2.69}, "W": {"coordination": 5.5, "bond_A": 1.933, "bader_charge_e": 3.13}, "O": {"coordination": 3.1, "bond_A": 2.13, "bader_charge_e": -1.34}}, "mean_anion_shifts_from_fluorite_A": {"tetragonal_along_a": 0.31, "polar_along_c": -0.135, "antipolar_along_c": 0.112}}, "gap_eV": {"r²SCAN+rVV10": 3.15, "HSE06": 4.2}}}, "across the cation planes": {"motion": "The threefold oxygens go on through a plane of cations, by the Pbcm structure. That moves charge the opposite way to the other two routes.", "barrier_meV_per_formula_unit": {"r²SCAN+rVV10": 128.8, "r²SCAN": 141.6, "PBEsol": 133.9, "LDA": 130.7, "HSE06": 162.5}, "polarisation_uC_per_cm2": {"r²SCAN+rVV10": 66.8, "r²SCAN": 68.5, "PBEsol": 66.7, "LDA": 66.4}, "steepest_slope_as_a_field_there_and_back_MV_per_cm": {"r²SCAN+rVV10": [14.0, 14.0], "r²SCAN": [14.9, 14.8], "PBEsol": [14.8, 14.8], "LDA": [14.7, 14.7]}, "reversed_state's_energy_meV_per_formula_unit": {"r²SCAN+rVV10": 0.6, "r²SCAN": 0.8, "PBEsol": 0.5, "LDA": 0.3}, "r²SCAN+rVV10": {"anions'_mean_travel_against_the_cations_A": 0.704, "effective_charge_of_an_anion_over_that_travel_e": -2.02, "images": {"charge_switched_uC_per_cm2": [0.0, 8.0, 18.8, 33.1, 49.3, 66.7, 83.8, 99.9, 114.1, 124.9, 133.6], "energy_meV_per_formula_unit": [0.0, 7.1, 32.2, 74.4, 113.4, 128.7, 114.0, 76.4, 34.5, 8.7, 0.6], "largest_force_left_eV_per_A": 0.04}}, "top": {"r²SCAN+rVV10": {"a_b_c_A": [5.304, 5.019, 5.001], "volume_per_cation_site_A3": 33.28, "by_element": {"Y": {"coordination": 6.7, "bond_A": 2.274, "bader_charge_e": 2.24}, "Zr": {"coordination": 6.1, "bond_A": 2.129, "bader_charge_e": 2.67}, "W": {"coordination": 5.7, "bond_A": 1.927, "bader_charge_e": 3.12}, "O": {"coordination": 3.0, "bond_A": 2.111, "bader_charge_e": -1.33}}, "mean_anion_shifts_from_fluorite_A": {"tetragonal_along_a": 0.369, "polar_along_c": 0.623, "antipolar_along_c": 0.623}}, "gap_eV": {"r²SCAN+rVV10": 2.95, "HSE06": 3.96}}}}, "easiest_uniform_route": {"r²SCAN+rVV10": "by the tetragonal structure or with the layers changing roles (within 2 meV)", "r²SCAN": "by the tetragonal structure or with the layers changing roles (within 2 meV)", "HSE06": "by the tetragonal structure or with the layers changing roles (within 2 meV)"}, "lowest_free_path_found": {"search": "PET-MAD relaxed 14 paths, towards 3 reversed states. The one that was kept, by its r²SCAN+rVV10 top, began as the route by the tetragonal structure, taken as a moving front. It has 3 high summits in PET-MAD, of which r²SCAN+rVV10 refined 1.", "barrier_meV_per_formula_unit": {"r²SCAN+rVV10": 23.5, "r²SCAN": 20.4, "PBEsol": 24.1, "LDA": 23.3, "HSE06": 18.3}, "r²SCAN+rVV10": {"barrier_eV_per_cell": 0.75, "barrier_over_the_lowest_uniform_one": 0.75, "rows_of_oxygen_at_the_top": {"under a fifth of the way": 4, "on their way": 4, "over four fifths of the way": 0}}, "top": {"r²SCAN+rVV10": {"a_b_c_A": [5.273, 5.104, 5.11], "volume_per_cation_site_A3": 34.38, "by_element": {"Y": {"coordination": 6.8, "bond_A": 2.277, "bader_charge_e": 2.26}, "Zr": {"coordination": 6.4, "bond_A": 2.138, "bader_charge_e": 2.69}, "W": {"coordination": 5.2, "bond_A": 1.89, "bader_charge_e": 3.14}, "O": {"coordination": 3.1, "bond_A": 2.128, "bader_charge_e": -1.34}}, "mean_anion_shifts_from_fluorite_A": {"tetragonal_along_a": 0.325, "polar_along_c": 0.157, "antipolar_along_c": 0.141}}, "gap_eV": {"r²SCAN+rVV10": 3.38, "HSE06": 4.44}}}, "changes": {"from": "ZrO2, stress-free", "the barrier to uniform reversal by the tetragonal structure, in meV per formula unit": {"r²SCAN+rVV10": -10.7, "r²SCAN": -11.5, "HSE06": -13.2, "methods_agree_on_the_sign": "yes among these, but there is no value in PBEsol"}, "the barrier to uniform reversal with the layers changing roles, in meV per formula unit": "Not compared, as the two cases' bands pass by different structures halfway.", "the barrier to uniform reversal across the cation planes, in meV per formula unit": {"r²SCAN+rVV10": -0.3, "r²SCAN": -0.8, "PBEsol": -0.9, "LDA": 0.0, "HSE06": -1.3, "methods_agree_on_the_sign": "too close to tell"}, "the barrier on the lowest free path found, in meV per formula unit": {"r²SCAN+rVV10": -18.7, "r²SCAN": -20.4, "PBEsol": -17.5, "LDA": -15.0, "HSE06": -22.6, "methods_agree_on_the_sign": "yes", "note": "The two paths differ in kind, as only one has its rows in step at its top."}, "the polarisation that reverses by the tetragonal structure, in μC/cm²": {"r²SCAN+rVV10": -1.2, "r²SCAN": -1.7, "PBEsol": -1.3, "LDA": -1.0, "methods_agree_on_the_sign": "yes"}, "the polarisation that reverses across the cation planes, in μC/cm²": {"r²SCAN+rVV10": 0.3, "r²SCAN": 0.7, "PBEsol": 0.5, "LDA": 0.3, "methods_agree_on_the_sign": "too close to tell"}}, "r²SCAN+rVV10_structure_at_the_top_by_the_tetragonal_structure": {"cell_A": [[10.535, 0.0, 0.0], [0.0, 10.211, 0.0], [0.0, 0.0, 10.215]], "fractional_positions": {"Y": "0.0064 0.0033 0.0114; 0.5059 0.4940 0.5102", "Zr": "0.0085 0.0036 0.5105; 0.9874 0.2482 0.2603; 0.9966 0.2462 0.7578; 0.0032 0.5051 0.0079; 0.9990 0.5022 0.5189; 0.9934 0.7497 0.2650; 0.9933 0.7464 0.7636; 0.2373 0.0086 0.2562; 0.2425 0.0024 0.7598; 0.2593 0.2438 0.9991; 0.2633 0.2370 0.5095; 0.2462 0.5018 0.7578; 0.2662 0.7529 0.0119; 0.2521 0.7462 0.5142; 0.5073 0.0065 0.0120; 0.5078 0.9950 0.5084; 0.5039 0.2456 0.2649; 0.4955 0.2432 0.7588; 0.5108 0.5113 0.0065; 0.5023 0.7517 0.2570; 0.4882 0.7436 0.7548; 0.7450 0.0076 0.2581; 0.7457 0.9992 0.7616; 0.7597 0.2464 0.0067; 0.7594 0.2461 0.5149; 0.7401 0.5064 0.2595; 0.7414 0.5053 0.7598; 0.7614 0.7514 0.0079; 0.7540 0.7455 0.5092", "W": "0.2285 0.4999 0.2638", "O": "0.1446 0.1465 0.1398; 0.1051 0.1381 0.3884; 0.1470 0.1248 0.6340; 0.1172 0.1444 0.8823; 0.0760 0.4053 0.1692; 0.1660 0.3922 0.3947; 0.0965 0.3793 0.6451; 0.1639 0.3968 0.9089; 0.1604 0.6302 0.1563; 0.0983 0.6316 0.3972; 0.1404 0.6291 0.6466; 0.1034 0.6435 0.9044; 0.0990 0.8803 0.1643; 0.1657 0.8926 0.4118; 0.0867 0.8842 0.6570; 0.1682 0.8901 0.9061; 0.3943 0.1397 0.1326; 0.3559 0.0946 0.3906; 0.3970 0.1180 0.6334; 0.3593 0.1117 0.8850; 0.3186 0.3920 0.1613; 0.4065 0.3366 0.4066; 0.3420 0.3598 0.6573; 0.4153 0.3575 0.9123; 0.4076 0.6384 0.1254; 0.3359 0.5975 0.3701; 0.3846 0.6210 0.6338; 0.3544 0.6152 0.8850; 0.3475 0.8803 0.1552; 0.4170 0.8345 0.4201; 0.3352 0.8616 0.6587; 0.4173 0.8568 0.9107; 0.6450 0.1358 0.1358; 0.6056 0.1244 0.3854; 0.6478 0.1252 0.6347; 0.6057 0.1381 0.8885; 0.5732 0.3990 0.1634; 0.6643 0.3752 0.3988; 0.6009 0.3781 0.6654; 0.6683 0.3988 0.9173; 0.6525 0.6336 0.1298; 0.6060 0.6316 0.3768; 0.6435 0.6318 0.6360; 0.6062 0.6389 0.8817; 0.5933 0.8941 0.1585; 0.6618 0.8865 0.4053; 0.5858 0.8863 0.6605; 0.6629 0.8981 0.9146; 0.8875 0.1241 0.1426; 0.8554 0.1155 0.3906; 0.8994 0.1192 0.6367; 0.8551 0.1216 0.8813; 0.8321 0.3642 0.1568; 0.9160 0.3580 0.4121; 0.8460 0.3669 0.6559; 0.9180 0.3576 0.9089; 0.9020 0.6216 0.1413; 0.8508 0.6125 0.3931; 0.8926 0.6179 0.6431; 0.8552 0.6115 0.8926; 0.8428 0.8648 0.1565; 0.9129 0.8596 0.4088; 0.8362 0.8623 0.6523; 0.9030 0.8584 0.8967"}}, "notes_on_the_results": {"doubts": ["In PBEsol the band by the tetragonal structure settled on another way than in r²SCAN+rVV10, so its top (37.0 meV per formula unit) isn't counted as this route's barrier."]}, "run_times": ["tighter r²SCAN+rVV10 relaxations of the phases in our DFT code, 12 runs (96 atoms): 51 to 97 s each on 8 vCPUs (AMD EPYC 9755).", "one route's r²SCAN+rVV10 relaxations and elastic bands in our DFT code, with starts and steps from PET-MAD, 3 runs (96 atoms): 759 to 1,370 s each on 8 vCPUs (AMD EPYC 9755).", "a search for paths with PET-MAD, and its r²SCAN+rVV10 saddles in our DFT code, 2 runs (96 atoms): 1,207 to 1,939 s each on 16 vCPUs (AMD EPYC 9755).", "r²SCAN+rVV10 single points in our DFT code, with a search for lower electronic states and Bader charges (96 atoms): 1,913 s on 8 vCPUs (AMD EPYC 9755).", "the phases, bands and saddle relaxed again in r²SCAN, in our DFT code, with steps from PET-MAD (96 atoms): 1,543 s on 8 vCPUs (AMD EPYC 9755).", "tighter r²SCAN relaxations of the phases in our DFT code (96 atoms): 221 s on 8 vCPUs (AMD EPYC 9755).", "r²SCAN single points in our DFT code, with a search for lower electronic states (96 atoms): 637 s on 8 vCPUs (AMD EPYC 9755).", "the phases, bands and saddle relaxed again in PBEsol, in our DFT code, with steps from PET-MAD (96 atoms): 1,966 s on 8 vCPUs (AMD EPYC 9755).", "tighter PBEsol relaxations of the phases in our DFT code (96 atoms): 177 s on 8 vCPUs (AMD EPYC 9755).", "PBEsol single points in our DFT code, with a search for lower electronic states (96 atoms): 194 s on 8 vCPUs (AMD EPYC 9755).", "the phases, bands and saddle relaxed again in LDA, in our DFT code, with steps from PET-MAD (96 atoms): 1,852 s on 8 vCPUs (AMD EPYC 9755).", "tighter LDA relaxations of the phases in our DFT code (96 atoms): 135 s on 8 vCPUs (AMD EPYC 9755).", "LDA single points in our DFT code, with a search for lower electronic states (96 atoms): 131 s on 8 vCPUs (AMD EPYC 9755).", "HSE06 single points in our DFT code, with a search for lower electronic states (96 atoms): 57 s on one H100.", "r²SCAN+rVV10 single points in our DFT code, with a search for lower electronic states and Berry phases (96 atoms): 1,779 s on 8 vCPUs (AMD EPYC 9755).", "r²SCAN single points in our DFT code, with a search for lower electronic states and Berry phases (96 atoms): 2,107 s on 8 vCPUs (AMD EPYC 9755).", "PBEsol single points in our DFT code, with a search for lower electronic states and Berry phases (96 atoms): 620 s on 8 vCPUs (AMD EPYC 9755).", "LDA single points in our DFT code, with a search for lower electronic states and Berry phases (96 atoms): 491 s on 8 vCPUs (AMD EPYC 9755).", "r²SCAN+rVV10 single points in our DFT code, with a search for lower electronic states, 2 runs (96 atoms): 187 to 203 s each on 8 vCPUs (AMD EPYC 9755)."]}